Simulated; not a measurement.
{"formula": "Ca8Ir2Cu", "space_group": "Cm", "property": "Bader charges", "method": {"name": "r²SCAN, with Bader's analysis of the density", "program": "our DFT code", "known_error": "In our tests on over 100 crystals, our DFT code's and VASP's mean charges of an element differed by 0.01 e in the median, and by about 0.3 e at most, in perchlorates, where our DFT code's match a calculation with all the electrons."}, "notes": ["Sites are numbered by element in the order of the structure's list, and are given only where an element's atoms differ by 0.05 e or more.", "A Bader charge is not an oxidation state: in a salt it's usually smaller, and in an alloy it also counts how the atoms share the space.", "Our own script averages the atoms' charges, and gives any maximum of the density on a bond between two like atoms of a non-metal or metalloid to those atoms.", "Electrons between the atoms, as in an electride, count as an atom's unless the density has a maximum there.", "The values leave out spin–orbit coupling."], "values": {"mean_charges_e": {"Ca": 1.13, "Ir": -3.45, "Cu": -2.12}, "charges_of_unlike_sites_e": {"Ca1": 1.15, "Ca2": 1.16, "Ca3": 1.19, "Ca4": 1.08, "Ca5": 1.08}, "mean_basin_volumes_Å3": {"Ca": 19.3, "Ir": 59.4, "Cu": 51.3}}, "structure": {"cell": {"a": 8.846, "b": 12.909, "c": 5.893, "beta": 105.29}, "sites": [["Ca", "2a", 0, 0, 0], ["Ca", "2a", 0.2501, 0, 0.5866], ["Ca", "4b", 0.1211, 0.2673, 0.7876], ["Ca", "4b", 0.3235, 0.3641, 0.3721], ["Ca", "4b", 0.423, 0.1365, 0.1933], ["Ir", "4b", 0.1253, 0.1854, 0.291], ["Cu", "2a", 0.6223, 0, 0.9415]], "relaxed_in": "r²SCAN", "starting_structure": "a calculated one from the Alexandria database"}, "ground_state": {"method": "r²SCAN", "program": "our DFT code", "energy_above_hull_meV_per_atom": 75, "magnetic_order": "none"}, "run_times": {"this_property": ["Our DFT code, r²SCAN single point with Bader charges (11 atoms, 324 k-points): 28 s on 16 vCPUs (AMD EPYC)."]}}